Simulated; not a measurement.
{"reaction": "[Ga(H₂O)₆]³⁺ + C₆H₄NO₂⁻ ⇌ [Ga(C₆H₄NO₂)(H₂O)₄]²⁺ + 2 H₂O", "what": "Binding of C₆H₄NO₂⁻, to give Ga(III) with 1 × picolinate, at a net charge of +2", "ligand": {"name": "picolinate", "as_a_neutral_molecule": "C₆H₅NO₂", "SMILES_without_its_movable_protons,_and_with_its_donors_numbered": "[n:1]1ccccc1C([O-:2])=[O:3]"}, "about": "An equilibrium in water at 25 °C and infinite dilution, of the sort that decides what wet etches, cleans and polishes dissolve and keep in solution. A complex here has one central atom, and is given in its lowest form found, with whatever number of bound waters that has. Ions and ligands are crossed to fill series, so many of these species would really precipitate, polymerise or react further, or form too slowly to be seen, and none of that is considered.", "series": ["Binding of C₆H₄NO₂⁻, to give M(III) with 1 × picolinate, at a net charge of +2", "Binding of L, with a charge of −1, to give Ga(III) with 1 × L, at a net charge of +2", "Binding of C₆H₄NO₂⁻, to give Ga(III) with n × picolinate, at a net charge of +3 − n"], "method": {"solvent": "There are two models of the water, both inside a continuum. The fuller one gives each solute 12 explicit outer waters, beyond any that are bound to its centre. The other has no outer waters. The continuum has no hydrogen bonds, and hydrates small or highly charged ions too weakly, so without outer waters a reaction that neutralises charge is often too favourable by many powers of ten.", "structures": "The learned potential OrbMol-v2, with a cheap continuum and corrections from DFT, searched the number of bound waters, the donors, the protons' places, the shape and the conformation. The lowest forms were then relaxed in B3LYP-D4 by PySCF, in C-PCM water with SMD's radii, with def2-SVP on H to F, def2-TZVP on heavier atoms (less the main groups' f functions), and diffuse functions on N, chalcogens and halogens. They were ranked by their free energy in ωB97M-V, the main method, less 8 kJ/mol for each bound water, which is our estimate of its gain from outer waters. The lowest was given outer waters, as were any close second and any likely form with one or two more bound waters, which may last only among outer ones. The lowest of those was then taken, by that method and the potential's vibrations, or by DFT's own where those were in doubt. It's used in every method. The model with no outer waters uses the form from which that cluster was begun, which needn't be its own lowest. Except under its clusters, a species is described below as it is with no outer waters.", "outer_waters": "The learned potential searched about 250 arrangements of the outer waters on that form, and B3LYP-D4 relaxed the whole of the likeliest cluster in which the solute keeps its protons and ligands. Its vibrations are from one-sided differences of DFT's forces, less the potential's estimate of their anharmonic error. A solute X has the chemical potential of X(H₂O)₁₂, less that of (H₂O)₁₂ at a twelfth of the liquid's concentration. One minimum so stands for the liquid's many arrangements. Bound waters may come off as it relaxes, which leaves more than 12 outer ones, and those further ones are subtracted at water's own chemical potential. The solute's conformation isn't searched again among the waters, so it may keep an inner hydrogen bond that they would really open. A free ligand, or an ion with only water's ligands, usually has the mean of two or three independent searches. Any CCSD(T) value with outer waters is ωB97M-V's, plus what CCSD(T) changes in the reaction without them, in which each proton is for this counted as H₃O⁺ less H₂O. There is none if a species has another form among the waters.", "free_energies": "All methods share the terms for nuclear motion: a rigid rotor with B3LYP-D4's unscaled harmonic vibrations, from differences of its forces, with Grimme's free-rotor entropy for modes under about 100 cm⁻¹. Small imaginary wavenumbers, which waters' nearly free turns often give, count as real. The terms include the spin's multiplicity and the symmetry number, which for a complex and its clusters is that of its donors on the nearest ideal polyhedron, halved if it's chiral and its ligand isn't. A linear complex has the whole molecule's, if that is larger. Other forms, conformers and orbital degeneracy aren't counted. Solutes are at 1 mol/L, and water is the pure liquid.", "energies": "Final energies are single points by PySCF, in the def2-TZVPD basis with density fitting, in SMD's continuum of water at 25 °C, with SMD18's radii for Br and I and at least 2 Å for each metal. Elements past Kr have def2's scalar-relativistic core potentials, and there is no other relativity, no spin–orbit coupling and no counterpoise correction. The second continuum is C-PCM, with 1.2 times the van der Waals radii (1.32 Å for H, and at least 2.4 Å for metals) and no surface tensions. The values in a vacuum are on the same structures. There most ions with two or more negative charges don't bind their last electrons, which only the basis holds in. CCSD(T) is a composite estimate of its basis limit in a vacuum, with ωB97M-V's solvation energy added: Hartree–Fock in quadruple zeta, MP2's correlation extrapolated from triple and quadruple zeta (both by PySCF), and Psi4's DLPNO-CCSD(T) less its local MP2 in triple zeta, with its normal cut-offs, but for a tight one on pairs and looser ones on triples. The bases are jun-cc-pV(n+d)Z for H, B to F and Al to Cl, cc-pwCVnZ for the d block, and aug-cc-pwCVnZ less its highest diffuse shell for the heavier p block, with core potentials from Cu on. The d block's outer cores and the heavier p block's d shells are correlated, and other cores are frozen. On 14 small reactions of ours, the local approximation was 0.014 eV (0.6% of their mean size) from canonical CCSD(T) on average, and at most 0.04 eV (3%), and bound every complex a little too weakly.", "water": "With outer waters, a water molecule's chemical potential is the step from (H₂O)₁₂ to (H₂O)₁₃, by the means of about 16 searches of each. Without them, it's that of one molecule in the continuum, at 55.34 mol/L.", "properties": "Charges, spins and Wiberg's bond orders are of ωB97M-V's orbitals in SMD, in intrinsic atomic orbitals that are built on the free atoms' Hartree–Fock orbitals. The frontier levels are that calculation's too, where the lowest empty one is often a diffuse state, and the dipole is about the centre of mass.", "tests": "Of 464 species that were searched again with twice the starts, 13 came out over 14 kJ/mol lower with outer waters, which is 2.5 powers of ten in a constant, and 13 as much higher. The largest fall was 25 kJ/mol. Of 925 searches of outer waters on ions that had several, 1 ended over 25 kJ/mol above their middle one, or the lower of two. Such a stray is left out, but wouldn't be noticed in a complex with a ligand, which nearly always has only one. In 189 reactions with no outer waters, ωB97M-V/def2-QZVPPD was 2.9 kJ/mol from the main method on average (4.2% of their free energies' mean size). In 189 reactions with no outer waters, ωB97M-V by Psi4 was 0.9 kJ/mol from the main method on average (1.3% of their free energies' mean size).", "runs": "The runs below include those on rival forms, whose warnings needn't apply to the forms that are used."}, "results": [{"model": "with 12 outer waters", "equation": "[Ga(H₂O)₆]³⁺ + C₆H₄NO₂⁻ ⇌ [Ga(C₆H₄NO₂)(H₂O)₄]²⁺ + 2 H₂O", "known_error": "Against 553 binding constants that were measured, or follow from measured constants, ωB97M-V's values with 12 outer waters were 2.5 powers of ten off on average (50% of their mean size), with a mean error of +1.8. The other methods' average misses were: PBE0-D3(BJ) 3.3, r²SCAN-D4 2.9, CCSD(T) 2.5 (on 131). Between like-charged cases that differ only in the ion or the ligand, the 2741 changes were off by 67% of their measured mean size, and 92% of the 1754 of a power of ten or more had the right sign. Within one oxidation state, the 2708 changes were off by 67% of their measured mean size, and 92% of the 1736 of a power of ten or more had the right sign. The check of ωB97M-V, whose marks were 2 powers of ten, 50% and 85%, was missed. For the 172 with a ligand that we class, like this one, as binding by two donors, the mean error was +2.3, with a standard deviation of 1.8. For the 51 with this case's charges, the mean error was +0.3, with a standard deviation of 2.1. For the 7 with this ion, the mean error was +3.3, with a standard deviation of 3.2. For the 3 with this ligand, the mean error was +1.9.", "scatter": "Independent searches of one solute's outer waters scatter by about 6 kJ/mol, which here is a standard deviation of about 1.3 in the value.", "log₁₀ K of binding": {"ωB97M-V": 6.6, "PBE0-D3(BJ)": 7.9, "r²SCAN-D4": 6.3, "CCSD(T)": 8.5}, "agreement": "The 4 methods agree in sign, and span 2.2, or 33% of ωB97M-V's value. They share the structures and the model of the water, whose errors aren't in that spread."}, {"model": "with no outer waters", "equation": "[Ga(H₂O)₆]³⁺ + C₆H₄NO₂⁻ ⇌ [Ga(C₆H₄NO₂)(H₂O)₄]²⁺ + 2 H₂O", "known_error": "Against 553 binding constants that were measured, or follow from measured constants, ωB97M-V's values with no outer waters were 9.3 powers of ten off on average (185% of their mean size), with a mean error of +9.3. The other methods' average misses were: PBE0-D3(BJ) 10.0, r²SCAN-D4 10.1, LC-ωPBE-D3(BJ) 10.4, CCSD(T) 9.1 (on 188). Between like-charged cases that differ only in the ion or the ligand, the 2741 changes were off by 121% of their measured mean size, and 93% of the 1754 of a power of ten or more had the right sign. Within one oxidation state, the 2708 changes were off by 120% of their measured mean size, and 93% of the 1736 of a power of ten or more had the right sign. The check of ωB97M-V, whose marks were 2 powers of ten, 50% and 85%, was missed. For the 172 with a ligand that we class, like this one, as binding by two donors, the mean error was +9.8, with a standard deviation of 4.6. For the 51 with this case's charges, the mean error was +10.5, with a standard deviation of 5.4. For the 7 with this ion, the mean error was +16.2, with a standard deviation of 8.6. For the 3 with this ligand, the mean error was +7.0.", "log₁₀ K of binding": {"ωB97M-V": 19.4, "PBE0-D3(BJ)": 20.3, "r²SCAN-D4": 19.6, "LC-ωPBE-D3(BJ)": 21.0, "CCSD(T)": 21.3}, "agreement": "The 5 methods agree in sign, and span 1.9, or 10% of ωB97M-V's value. They share the structures and the model of the water, whose errors aren't in that spread.", "in_another_continuum": {"ωB97M-V in C-PCM": 28.5}}], "free_energy's_parts_kJ_per_mol": {"ωB97M-V energy in a vacuum": -1367.8, "ωB97M-V SMD solvation": 1269.3, "B3LYP-D4 nuclear motion, with spin and symmetry": -12.2, "total with no outer waters": -110.6, "ωB97M-V change to the model with outer waters": 73.1, "total with 12 outer waters": -37.6}, "species": [{"species": "[Ga(H₂O)₆]³⁺", "spin": "singlet", "coordination_number": 6, "shape": "octahedral", "bonds_to_the_centre": [{"donor": "H₂O", "B3LYP-D4_lengths_Å": [1.991, 1.992, 1.993, 1.997, 1.997, 1.997], "ωB97M-V_bond_orders": [0.4, 0.4, 0.4, 0.41, 0.41, 0.41]}], "ωB97M-V_charges_e": {"Ga": 1.45, "H₂O, on average": 0.26}, "most_positive_proton": {"on": "O", "ωB97M-V_charge_e": 0.459, "B3LYP-D4_bond_length_Å": 0.974}, "ωB97M-V_levels_eV": {"highest filled": -13.334, "lowest empty": 0.024}, "ωB97M-V_dipole_D": 5.44, "ωB97M-V_SMD_solvation_energy_kJ_per_mol": -2002.0, "CCSD_T1_diagnostic": 0.0099, "B3LYP-D4_zero_point_energy_kJ_per_mol": 399.4, "symmetry_number": 24, "searched": {"relaxations by the learned potential": 264, "constitutions ranked by DFT": 7, "forms that DFT began to relax": 4}, "its_clusters_with_outer_waters": [{"hydrogen_bonds_given_to_the_outer_waters": 12, "hydrogen_bonds_taken_from_them": 1, "ωB97M-V_charge_on_them_e": 1.03, "B3LYP-D4_bonds_to_the_centre_Å": {"H₂O": [1.981, 1.985, 1.989, 1.994, 2.031, 2.034]}, "ωB97M-V_chemical_potential_less_that_with_no_outer_waters_kJ_per_mol": -91.6}, {"hydrogen_bonds_given_to_the_outer_waters": 12, "hydrogen_bonds_taken_from_them": 2, "ωB97M-V_charge_on_them_e": 1.04, "B3LYP-D4_bonds_to_the_centre_Å": {"H₂O": [1.981, 1.982, 1.991, 1.997, 2.013, 2.026]}, "ωB97M-V_chemical_potential_less_that_with_no_outer_waters_kJ_per_mol": -92.7}, {"hydrogen_bonds_given_to_the_outer_waters": 12, "hydrogen_bonds_taken_from_them": 1, "ωB97M-V_charge_on_them_e": 1.04, "B3LYP-D4_bonds_to_the_centre_Å": {"H₂O": [1.988, 1.988, 1.991, 1.993, 2.008, 2.031]}, "ωB97M-V_chemical_potential_less_that_with_no_outer_waters_kJ_per_mol": -103.5}]}, {"species": "C₆H₄NO₂⁻", "spin": "singlet", "ωB97M-V_most_negative_donor's_charge_e": -0.77, "ωB97M-V_levels_eV": {"highest filled": -9.471, "lowest empty": 0.878}, "ωB97M-V_dipole_D": 15.02, "ωB97M-V_SMD_solvation_energy_kJ_per_mol": -305.9, "CCSD_T1_diagnostic": 0.015, "B3LYP-D4_zero_point_energy_kJ_per_mol": 238.0, "symmetry_number": 1, "searched": {"relaxations by the learned potential": 176, "constitutions ranked by DFT": 1, "forms that DFT began to relax": 3}, "its_clusters_with_outer_waters": [{"hydrogen_bonds_given_to_the_outer_waters": 0, "hydrogen_bonds_taken_from_them": 5, "ωB97M-V_charge_on_them_e": -0.36, "ωB97M-V_chemical_potential_less_that_with_no_outer_waters_kJ_per_mol": -7.6}, {"hydrogen_bonds_given_to_the_outer_waters": 0, "hydrogen_bonds_taken_from_them": 6, "ωB97M-V_charge_on_them_e": -0.41, "ωB97M-V_chemical_potential_less_that_with_no_outer_waters_kJ_per_mol": -10.1}, {"hydrogen_bonds_given_to_the_outer_waters": 0, "hydrogen_bonds_taken_from_them": 5, "ωB97M-V_charge_on_them_e": -0.38, "ωB97M-V_chemical_potential_less_that_with_no_outer_waters_kJ_per_mol": -8.5}]}, {"species": "[Ga(C₆H₄NO₂)(H₂O)₄]²⁺", "spin": "singlet", "coordination_number": 6, "shape": "octahedral", "opposite_each_other": ["H₂O and H₂O", "H₂O and carboxyl O of C₆H₄NO₂", "H₂O and ring N of C₆H₄NO₂"], "bonds_to_the_centre": [{"donor": "carboxyl O of C₆H₄NO₂", "B3LYP-D4_lengths_Å": [1.942], "ωB97M-V_bond_orders": [0.47]}, {"donor": "ring N of C₆H₄NO₂", "B3LYP-D4_lengths_Å": [2.022], "ωB97M-V_bond_orders": [0.44]}, {"donor": "H₂O", "B3LYP-D4_lengths_Å": [2.007, 2.009, 2.036, 2.048], "ωB97M-V_bond_orders": [0.4, 0.39, 0.38, 0.37]}], "ωB97M-V_charges_e": {"Ga": 1.36, "C₆H₄NO₂": -0.34, "H₂O, on average": 0.25}, "most_positive_proton": {"on": "O", "ωB97M-V_charge_e": 0.457, "B3LYP-D4_bond_length_Å": 0.973}, "ωB97M-V_levels_eV": {"highest filled": -10.38, "lowest empty": -0.232}, "ωB97M-V_dipole_D": 21.26, "ωB97M-V_SMD_solvation_energy_kJ_per_mol": -976.9, "CCSD_T1_diagnostic": 0.013, "B3LYP-D4_zero_point_energy_kJ_per_mol": 513.9, "symmetry_number": 1, "searched": {"relaxations by the learned potential": 220, "constitutions ranked by DFT": 22, "forms that DFT began to relax": 9}, "other_forms": [{"form": "[Ga(C₆H₅NO₂)(OH)(H₂O)₄]²⁺", "spin": "singlet", "shape": "octahedral", "donors": {"carboxyl O of C₆H₅NO₂": 1, "H₂O": 4, "OH": 1}, "the_ligands'_movable_protons_are_on": {"ring N": 1}, "free_energy_above_it_with_no_outer_waters_kJ_per_mol": {"ωB97M-V": 23.9, "PBE0-D3(BJ)": 23.1, "r²SCAN-D4": 15.5, "LC-ωPBE-D3(BJ)": 29.0}}], "B3LYP-D4_harmonic_wavenumbers_cm⁻¹": "56 60 100 109 117 124 142 162 172 178 187 200 209 215 223 225 282 305 337 385 388 416 433 462 464 481 483 497 516 552 675 704 725 726 730 752 753 780 843 869 936 1012 1053 1057 1071 1114 1154 1192 1300 1326 1384 1474 1508 1589 1592 1596 1602 1628 1659 1705 3212 3227 3237 3239 3711 3715 3716 3720 3782 3786 3789 3793", "B3LYP-D4_atoms_Å": "Ga 0.000 0.000 0.000; N -1.819 0.881 -0.025; C -2.104 2.187 -0.114; C -3.426 2.631 -0.114; C -4.456 1.694 -0.017; C -4.142 0.334 0.076; C -2.804 -0.037 0.069; C -2.337 -1.475 0.165; O -1.048 -1.628 0.146; O -3.145 -2.394 0.253; H -1.260 2.873 -0.187; H -3.635 3.699 -0.188; H -5.499 2.018 -0.014; H -4.916 -0.429 0.153; O 1.068 1.697 -0.127; O 0.145 0.263 2.026; O 1.677 -1.102 -0.010; O 0.038 -0.071 -2.034; H 2.494 -0.663 0.288; H 1.697 1.778 -0.867; H 0.934 -0.123 2.447; H 0.855 -0.403 -2.446; H -0.200 0.745 -2.509; H 1.520 2.016 0.674; H -0.618 -0.052 2.542; H 1.629 -1.957 0.456", "its_clusters_with_outer_waters": [{"hydrogen_bonds_given_to_the_outer_waters": 8, "hydrogen_bonds_taken_from_them": 2, "ωB97M-V_charge_on_them_e": 0.61, "B3LYP-D4_bonds_to_the_centre_Å": {"carboxyl O of C₆H₄NO₂": [1.97], "ring N of C₆H₄NO₂": [2.057], "H₂O": [1.998, 1.999, 2.015, 2.04]}, "ωB97M-V_chemical_potential_less_that_with_no_outer_waters_kJ_per_mol": -49.7}], "the_first_cluster's_B3LYP-D4_atoms_Å": "Ga 0.000 0.000 0.000; N -1.460 1.439 -0.173; C -1.298 2.732 -0.476; C -2.393 3.594 -0.560; C -3.671 3.090 -0.320; C -3.826 1.737 -0.003; C -2.689 0.939 0.060; C -2.731 -0.535 0.386; O -1.573 -1.120 0.390; O -3.795 -1.103 0.620; H -0.278 3.072 -0.652; H -2.233 4.644 -0.810; H -4.544 3.743 -0.378; H -4.805 1.301 0.191; O 1.491 1.280 -0.359; O 0.251 0.460 1.946; O 1.226 -1.575 0.118; O -0.164 -0.349 -2.003; H 2.209 -1.393 -0.009; H 1.861 1.216 -1.291; H 1.203 0.662 2.135; H -0.141 -1.320 -2.198; H 0.604 0.054 -2.499; H 2.217 1.187 0.304; H -0.043 -0.248 2.598; H 1.124 -2.190 0.895; O 2.030 0.862 -2.880; H 2.814 0.271 -3.021; H 2.056 1.577 -3.563; O 3.094 -1.666 3.153; H 3.212 -1.663 4.116; H 2.207 -2.039 3.007; O 0.142 -3.060 -2.020; H 0.659 -3.512 -2.704; H 0.782 -2.809 -1.324; O -0.548 -1.437 3.581; H -0.118 -2.231 3.185; H -0.191 -1.370 4.480; O -1.351 -3.877 0.351; H -1.575 -2.920 0.404; H -0.924 -3.943 -0.524; O 2.955 0.813 1.891; H 3.418 1.523 2.397; H 3.120 -0.033 2.367; O 4.237 2.789 3.295; H 3.629 3.465 3.635; H 4.877 3.285 2.761; O 4.165 -0.803 -2.924; H 4.006 -1.652 -3.364; H 4.106 -0.997 -1.957; O 0.678 -3.355 2.043; H -0.060 -3.713 1.475; H 1.248 -4.109 2.258; O 4.862 -2.960 1.470; H 4.263 -2.628 2.179; H 4.586 -3.875 1.310; O 3.792 -1.133 -0.223; H 4.252 -1.840 0.301; H 3.914 -0.319 0.297; O 1.979 2.878 -4.724; H 2.768 3.443 -4.717; H 1.918 2.557 -5.638"}], "run_times": ["a search by a learned potential (OrbMol-v2, with a cheap continuum), with single points by B3LYP-D4 in C-PCM water in PySCF, 3 runs (3 to 22 atoms): 18 to 231 s each on 8 vCPUs (AMD EPYC, Intel Xeon).", "relaxation of the likeliest forms by B3LYP-D4 in C-PCM water, in PySCF (19 atoms): 287 s on 8 vCPUs (AMD EPYC).", "a search by a learned potential (OrbMol-v2, with a cheap continuum), with single points and forces by B3LYP-D4 in C-PCM water in PySCF (22 atoms): 124 s on 8 vCPUs (Intel Xeon).", "relaxation of the likeliest forms by B3LYP-D4 in C-PCM water, in PySCF, 2 runs (3 to 13 atoms): 17 to 186 s each on 4 vCPUs (AMD EPYC).", "vibrations by B3LYP-D4 in C-PCM water, in PySCF, 2 runs (3 to 13 atoms): 5 to 374 s each on 4 vCPUs (AMD EPYC).", "def2-TZVPD single points in PySCF, in four functionals in SMD water, and in ωB97M-V also in C-PCM and a vacuum, 5 runs (3 to 19 atoms): 11 to 355 s each on 4 vCPUs (AMD EPYC, Intel Xeon).", "vibrations by B3LYP-D4 in C-PCM water, in PySCF, 3 runs (19 to 29 atoms): 291 to 1,377 s each on 16 vCPUs (AMD EPYC, Intel Xeon).", "a search of outer waters by a learned potential (OrbMol-v2, with a cheap continuum), 7 runs (49 to 62 atoms): 709 to 1,906 s each on 32 vCPUs (AMD EPYC, Intel Xeon).", "relaxation with outer waters by B3LYP-D4 in C-PCM water, in PySCF, 6 runs (49 to 55 atoms): 601 to 1,029 s each on 16 vCPUs (AMD EPYC, Intel Xeon).", "vibrations with outer waters by B3LYP-D4 in C-PCM water, in PySCF, 15 runs (49 to 62 atoms): 1,130 to 4,094 s each on 32 vCPUs (AMD EPYC, Intel Xeon).", "def2-TZVPD single points in PySCF, in three functionals in SMD water, 6 runs (49 to 55 atoms): 785 to 1,044 s each on 16 vCPUs (AMD EPYC, Intel Xeon).", "a search by a learned potential (OrbMol-v2, with a cheap continuum), with single points and forces by B3LYP-D4 in C-PCM water in PySCF (29 atoms): 850 s on 16 vCPUs (Intel Xeon).", "relaxation of the likeliest forms by B3LYP-D4 in C-PCM water, in PySCF (29 atoms): 882 s on 16 vCPUs (AMD EPYC).", "def2-TZVPD single points in PySCF, in four functionals in SMD water, and in ωB97M-V also in C-PCM and a vacuum, 4 runs (26 to 29 atoms): 566 to 947 s each on 8 vCPUs (AMD EPYC).", "relaxation with outer waters by B3LYP-D4 in C-PCM water, in PySCF (62 atoms): 992 s on 32 vCPUs (AMD EPYC).", "def2-TZVPD single points in PySCF, in three functionals in SMD water (62 atoms): 1,223 s on 32 vCPUs (AMD EPYC)."]}